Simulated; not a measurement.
{"formula": "AgP15", "space_group": "P-1", "property": "point defect", "of": {"defect": "Si on P's site", "site": ["P", "2i", 0.3667, 0.5488, 0.6286]}, "method": {"name": "HSE06 supercell at one k-point, with the atoms held where r²SCAN+rVV10 left them after a search in PBEsol, and corrected for its size", "program": "VASP 6.6.1, with our DFT code for the band gap and the permittivities, and pydefect 0.10.1 for the correction", "known_error": "Only two deep acceptors' levels were checked, which were 0.06 and 0.13 eV deeper than measured."}, "notes": ["Only the nearest neighbours are listed, so longer bonds may be left out.", "The remaining notes are on the crystal's structure and ground state.", "The gap in r²SCAN+rVV10 is typically 20 to 30% too narrow, by our tests."], "structure": {"cell": {"a": 6.986, "b": 8.995, "c": 11.19, "alpha": 100.17, "beta": 99.12, "gamma": 106.04}, "sites": [["Ag", "2i", 0.1678, 0.2754, 0.5006], ["P", "2i", 0.0398, 0.8372, 0.3475], ["P", "2i", 0.0568, 0.4525, 0.2275], ["P", "2i", 0.1099, 0.2362, 0.8538], ["P", "2i", 0.1206, 0.6519, 0.6434], ["P", "2i", 0.1682, 0.8271, 0.0722], ["P", "2i", 0.1813, 0.4949, 0.9027], ["P", "2i", 0.1966, 0.0773, 0.1479], ["P", "2i", 0.2446, 0.6856, 0.3464], ["P", "2i", 0.2684, 0.0797, 0.3506], ["P", "2i", 0.2797, 0.8825, 0.7758], ["P", "2i", 0.3667, 0.5488, 0.6286], ["P", "2i", 0.4111, 0.7758, 0.21], ["P", "2i", 0.459, 0.5674, 0.8262], ["P", "2i", 0.449, 0.9979, 0.651], ["P", "2i", 0.4857, 0.177, 0.095]], "relaxed_in": "r²SCAN+rVV10", "starting_structure": "a calculated one from the Materials Project"}, "values": {"host_band_gap_eV": 1.65, "stable_charges": [0, -1], "transition_levels": [{"charges": "0/-1", "above_valence_band_eV": 0.69, "below_conduction_band_eV": 0.96}]}, "ground_state": {"method": "r²SCAN+rVV10", "program": "our DFT code", "energy_above_hull_meV_per_atom": 6, "magnetic_order": "none"}, "notes_on_the_results": {"notes": ["Charges from +1 to −1 were calculated, in a supercell of 64 atoms whose images lie 9.7 Å apart. There, at one k-point, VASP relaxed nine defect structures with PBEsol, and then, with r²SCAN+rVV10, the best at each charge that the defect held. A relaxation stops, often at its first step in the second functional, once it is predicted to gain under 4 meV more in the first or 8 meV in the second, and that gain is counted. One that runs out of steps may have up to 50 meV left. The size correction (after Kumagai and Oba) uses a static permittivity of 8.7 to 13.1 by axis. Of three sites it is on the one that is lowest at a charge of −1, by 0.12 and 0.16 eV in PBEsol. Its other charges were started only there, and on another site its levels may differ. Of the 15 sites that P has, only three were calculated.", "VASP then ran HSE06 on three of the defect's structures and on the perfect cell, with the atoms held. Those are the states that were stable in r²SCAN or might become so, and the hybrid hasn't tested any other charge. The valence-band top is the perfect cell's highest level, moved by r²SCAN's step from its k-point to the true top, and the gap of 1.6 eV is HSE06's by our DFT code.", "As the Fermi level rises through the gap, the defect's charge goes from 0 to −1. (0/−1) lies 0.69 eV above the valence-band top and 0.96 eV below the conduction-band bottom. No positive state was found to be stable in the gap (though the crossing (+1/0) lies only 0.20 eV inside the valence band).", "Counting from the valence-band top, the study from r²SCAN+rVV10's energies, in the same gap, has (0/−1) at 0.74 eV.", "At a charge of −1, it has 3 P at 2.30 to 2.39 Å and 1 Ag at 2.48 Å, where P had 2 P at 2.17 Å and 1 Ag at 2.50 Å, and one P atom has moved 1.0 Å towards the defect's site. At a charge of 0, with one unpaired electron and 61% of the atoms' spin on one P, one Ag and one Si, it has 3 P at 2.28 to 2.40 Å and 1 Ag at 2.48 Å, where P had 2 P at 2.17 Å and 1 Ag at 2.50 Å, and lies 0.3 Å off the site, and one P atom has moved 1.0 Å towards the defect's site."]}, "run_times": {"this_property": ["Our DFT code, r²SCAN single point (32 atoms, 18 k-points): 18 s on 4 vCPUs (Intel Xeon 6975P-C).", "Our DFT code, r²SCAN single point (32 atoms, 72 k-points): 4 s on one H100 GPU.", "Our DFT code, r²SCAN single point with band energies, 3 runs (32 atoms, 18 k-points): from 4 s (bands at 30 k-points) to 5 s (bands at 82 k-points) on one H100 GPU, summing to 14 s.", "Our DFT code, r²SCAN single point with band energies (32 atoms, 18 k-points, bands at 15 k-points): 47 s on 4 vCPUs (Intel Xeon 6975P-C).", "Our DFT code, r²SCAN single point with band energies, 2 runs (32 atoms): 8 s (18 k-points, bands at 15 k-points) and 19 s (30 k-points, bands at 4 k-points) on 16 vCPUs.", "Our DFT code, HSE06 single point with band energies (32 atoms, 18 k-points, bands at 4 k-points): 8.5 min on 32 vCPUs (Intel Xeon).", "Our DFT code, r²SCAN DFPT Γ-point phonons, permittivity and Born charges with their ground state (32 atoms, 48 k-points, 480-point k-mesh for the field's response in a reduced basis): 62 min on 32 vCPUs (AMD EPYC).", "pydefect, finite-size charge corrections, 10 runs: 2 to 4 s each on 4 vCPUs (Intel Xeon), summing to 30 s.", "Its runs, timed or not, include those on the perfect crystal, and the semilocal search for the defect's structures."]}}